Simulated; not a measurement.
{"formula": "Pd3P2S8", "space_group": "P-3m1", "property": "relaxed structure and ground state", "method": {"name": "r²SCAN", "program": "ABINIT 10.8.3", "in_general": "The crystal is relaxed with density functional theory in ABINIT, a plane-wave PAW code, using r²SCAN, a meta-GGA functional, with spin. DFT starts from a learned potential's guess (PET-MAD or PET-OMat) where that lies near the starting structure, and from the starting structure too where the guess goes far. A few collinear magnetic orders are tried wherever a moment survives, and the relaxation keeps the starting symmetry unless such an order lowers it. All this is at 0 K, for perfectly ordered crystals, without zero-point energy, spin–orbit coupling, a Hubbard U or long-range dispersion forces. ABINIT's PAW files are the JTH set, which was made with PBE."}, "structure": {"cell": {"a": 7.071, "c": 7.313}, "sites": [["Pd", "3e", 0.5, 0, 0], ["P", "2d", "1/3", "2/3", 0.3263], ["S", "2d", "1/3", "2/3", 0.5872], ["S", "6i", 0.1836, 0.8164, 0.1809]], "relaxed_in": "r²SCAN", "starting_structure": "a measured one from the Crystallography Open Database", "before_relaxation": {"space_group": "P-3m1", "cell": {"a": 6.836, "c": 7.239}, "sites": [["Pd", "3e", 0.5, 0, 0], ["P", "2d", "1/3", "2/3", 0.3], ["S", "2d", "1/3", "2/3", 0.58], ["S", "6i", 0.174, 0.826, 0.177]]}}, "values": {"volume_Å3_per_atom": 24.36, "density_g_per_cm3": 3.34, "formation_energy_eV_per_atom": -0.391, "band_gap_eV": 1.71, "least_direct_gap_eV": 1.81, "magnetic_order": "none"}, "measured": ["Measured at an unlisted temperature: a = 6.836 Å and c = 7.239 Å (Bither et al., Journal of Solid State Chemistry 3, 300, 1971; COD 1527147). The relaxed volume is 8.1% larger. In the measured cell, the relaxed fractional coordinates put every atom within 0.19 Å of its measured place."], "notes_on_the_results": {"notes": ["Relaxed Pd₃P₂S₈: space group P-3m1, 13 atoms in the primitive cell, 24.36 Å³ per atom, 3.34 g/cm³", "Neighbours: Pd has 4 S at 2.35 Å [PdS₄ square, angles 85 to 95°]. P has 4 S (1 at 1.91 and 3 at 2.12 Å). S1 has 1 P at 1.91 Å. S2 has 1 P at 2.12 Å and 2 Pd at 2.35 Å. The shortest Pd–Pd distance is 3.54 Å.", "The strongest bonds, judged by their lengths, form layers, and the shortest contact between those is Pd–S at 3.64 Å.", "DFT ends in this structure both from the starting structure and from a learned potential's guess.", "Formation energy: −0.391 eV per atom, from fcc Pd (space group Fm-3m, ferromagnetic in r²SCAN, unlike the real metal; the moments lower it by about 10 meV per atom), black P (space group Cmce; measured enthalpies start from red P or else from white P, which lies higher) and orthorhombic S₈ (space group Fddd).", "Magnetism: no moments survive from a start with parallel spins.", "Band gap (r²SCAN): 1.71 eV, indirect, from A to K. The least direct gap is 1.81 eV, at K."]}, "run_times": {"this_calculation": ["ABINIT, r²SCAN single point, 2 runs (13 atoms, 18 k-points, spin-polarised, light settings): 2.5 to 2.9 min each on 16 vCPUs (Intel Xeon).", "The learned potential PET-OMat, finite-difference Hessian to precondition DFT's relaxation, 3 runs (13 atoms): 8 s each on 4 vCPUs (AMD EPYC), summing to 24 s.", "ABINIT, r²SCAN relaxation, 3 runs (13 atoms): from 14 min (100 k-points, 3 steps) to 16 min (18 k-points, 7 steps) on 16 vCPUs, summing to 44 min.", "ABINIT, r²SCAN single point with band energies (13 atoms, 48 k-points, bands at 59 k-points): 5.0 min on 16 vCPUs (Intel Xeon).", "Together these used 14 vCPU-hours."]}}